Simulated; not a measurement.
{"formula": "HfMn", "space_group": "Pm-3m", "property": "Bader charges", "method": {"name": "r²SCAN, with Bader's analysis of the density", "program": "our DFT code", "known_error": "In our tests on over 100 crystals, our DFT code's and VASP's mean charges of an element differed by 0.01 e in the median, and by about 0.3 e at most, in perchlorates, where our DFT code's match a calculation with all the electrons."}, "notes": ["A Bader charge is not an oxidation state: in a salt it's usually smaller, and in an alloy it also counts how the atoms share the space.", "Our own script averages the atoms' charges, and gives any maximum of the density on a bond between two like atoms of a non-metal or metalloid to those atoms.", "Electrons between the atoms, as in an electride, count as an atom's unless the density has a maximum there.", "The values leave out spin–orbit coupling.", "The remaining notes are on the crystal's structure and ground state.", "r²SCAN can give a metal moments that are too large, or that the real one lacks, and can choose the wrong order.", "r²SCAN's large moments on Mn made several metals' volumes over 5% too large in our tests."], "caution": "The crystal's structure or ground state is in some doubt; see the notes after the results.", "values": {"mean_charges_e": {"Hf": 0.93, "Mn": -0.93}, "mean_basin_volumes_Å3": {"Hf": 16.9, "Mn": 18.8}}, "structure": {"cell": {"a": 3.292}, "sites": [["Hf", "1a", 0, 0, 0], ["Mn", "1b", 0.5, 0.5, 0.5]], "relaxed_in": "r²SCAN", "starting_structure": "a calculated one from the Alexandria database"}, "ground_state": {"method": "r²SCAN", "program": "our DFT code", "energy_above_hull_meV_per_atom": 142, "magnetic_order": "ferromagnetic"}, "notes_on_the_results": {"notes": ["The remaining notes are on the crystal's structure and ground state.", "Another structure of this formula, one from the Materials Project in space group Fd-3m, lies 132 meV per atom below the crystal."]}, "run_times": {"this_property": ["Our DFT code, r²SCAN single point with Bader charges (2 atoms, 5,488 k-points, spin-polarised): 37 s on 4 vCPUs (Intel Xeon)."]}}